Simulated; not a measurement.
{"formula": "La2ScTiO6", "space_group": "P2_1/c", "property": "electronic permittivity and Born charges", "method": {"name": "HSE06 perturbation theory, with the ions held, on the structure from r²SCAN+U (U = 1.4 eV on Ti), in its magnetic order", "program": "dft", "known_error": "In our tests of HSE06 on 15 magnetic insulators, beside four in which it gave no value or didn't finish, the electronic permittivity was typically 6% from the measured one, and no crystal's mean error was much over 10%, except in two compounds of Eu, whose values were 20 and 51% too high."}, "notes": ["The indices and the reflectance, at normal incidence, hold well below the gap and above the vibrations, and the polarisability is by Clausius and Mossotti's relation. A single permittivity is a mean over directions, and the single index and the reflectance follow from the mean electronic permittivity. The principal indices are listed lowest first, and the birefringence is their spread.", "Tensors have x along a and y in the plane of a and b, and a Born tensor is that of the atom at its site's listed position, with a row for each direction of the field. An element's sites are numbered in the structure's order.", "The structure's stability wasn't tested in HSE06.", "The remaining notes are on the crystal's structure and ground state.", "r²SCAN+U can choose the wrong magnetic order, or give one to a crystal that really has none.", "A U can give moments to a compound with one d electron that really has none, as it does the metal SrVO₃, and VO₂, whose ions really pair."], "caution": "Some of these results are doubtful; see the notes after them.", "values": {"electronic_permittivity": 4.64, "refractive_index": 2.15, "principal_refractive_indices": [2.144, 2.155, 2.165], "birefringence": 0.02, "reflectance_below_the_gap": 0.134, "electronic_polarisability_Å3_per_formula_unit": 17.0, "electronic_permittivity_tensor": [[4.65, 0, 0], [0, 4.69, 0], [0, 0, 4.6]], "born_charges_e": [{"site": "La", "mean": 4.21, "tensor": [[4.34, -0.31, -0.03], [-0.17, 4.23, 0.1], [-0.01, 0.12, 4.07]]}, {"site": "Sc", "mean": 4.06, "tensor": [[4.08, -0.11, 0.15], [-0.03, 4.04, 0.06], [0.07, 0.16, 4.07]]}, {"site": "Ti", "mean": 3.52, "tensor": [[3.68, 0.15, 0.1], [0.07, 3.24, 0.08], [-0.03, 0.18, 3.64]]}, {"site": "O1", "mean": -2.69, "tensor": [[-2.64, -0.3, -0.06], [-0.29, -2.1, 0.11], [-0.09, -0.02, -3.34]]}, {"site": "O2", "mean": -2.66, "tensor": [[-2.8, 0.54, 0.02], [0.56, -2.85, 0.17], [0.11, 0.15, -2.34]]}, {"site": "O3", "mean": -2.65, "tensor": [[-2.78, -0.37, -0.06], [-0.42, -2.92, 0.24], [-0.04, 0.19, -2.24]]}]}, "structure": {"cell": {"a": 5.665, "b": 5.725, "c": 9.752, "beta": 124.97}, "sites": [["La", "4e", 0.2623, 0.0487, 0.7521], ["Sc", "2a", 0, 0, 0], ["Ti", "2d", 0.5, 0, 0.5], ["O", "4e", 0.162, 0.0199, 0.2539], ["O", "4e", 0.2524, 0.7006, 0.045], ["O", "4e", 0.3456, 0.2062, 0.0509]], "relaxed_in": "r²SCAN+U (U = 1.4 eV on Ti)", "starting_structure": "a calculated one from the Alexandria database"}, "ground_state": {"method": "r²SCAN+U", "program": "dft", "energy_above_hull_meV_per_atom": 3, "magnetic_order": "ferromagnetic", "kind_of_order_is_decided_in_this_method": false}, "notes_on_the_results": {"notes": ["Where the gap without exact exchange is narrow or closed, as it is here, HSE06's electronic permittivity can be far off.", "The remaining notes are on the crystal's structure and ground state.", "The magnetic order is undecided, since the lowest states are too close to rank with confidence.", "The gap depends on the order: in r²SCAN+U and on the same k-points, another state, with opposed spins and no net moment, has a gap that is 0.15 eV wider."]}, "run_times": {"this_property": ["HSE06 single point (20 atoms, 36 k-points, spin-polarised): 7.6 min on 16 vCPUs (Intel Xeon).", "HSE06 DFPT permittivity and Born charges with their ground state (20 atoms, 36 k-points, further k-points of its own for the field's response, spin-polarised): 15 min on 32 vCPUs (Intel Xeon).", "Together these used 9.9 vCPU-hours."]}}